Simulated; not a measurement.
{"material": "Ta(110) on KBr(110) (rock salt structure)", "family": "metal films on oxides and halides", "design": {"metal": "Ta(110)", "substrate": "KBr(110)"}, "interface": "Ta(110) on KBr(110) (rock salt structure)", "metal_structure": "bcc", "model": "A clean film on a clean face, at 0 K. It is strained to a common cell with at least six of its atoms to a layer, and never to a smaller one or a multiple of that, even where the two lattices match, so it usually meets the face at many different sites. The work of adhesion is the work to part them, or twice the metal's surface energy if that is less. The contact angle follows from it by the Young–Dupré equation.", "method": "r²SCAN+rVV10 with PAW at 450 eV, in the DFT code. The learned potential PET-MAD searched for the face's reconstruction and the film's placing, and DFT relaxed the lowest that it found, with the ceramic's lower half held and the film's outer layers rigid. There is no dipole correction. Each material's crystal and surface energy, and an insulator's band edges, were calculated once beforehand, and aren't among this design's timed runs.", "check_against_measurements": {"summary": "The work of adhesion was compared with published wetting, mostly read at second hand (Harding 1970, Ogino 1973, Li 1992, Gladkikh 2015, and others). Nearly all is of liquid drops, whose works were divided by 0.78, the median ratio of the liquids' measured tensions to the calculated surface energies. On 46 pairs, changes were 0.73 J/m² off, against 0.84 for predicting none, but changes of substrate alone were no better than predicting none, and Fe, Co and Ni on silica came out about 1 J/m² too low. So the least change is supported only for a change of metal. A single contact angle, fitted to all pairs, does better, at 0.60. Pairs that reacted in the laboratory were left out, though some are allowed here, such as Ti on MgO. The angle was not scored, and the height and the barrier are unchecked. Three pairs that were found later, on Y₂O₃ and BaTiO₃, were missed by 0.4 to 0.6 J/m², and leave those figures nearly as they are. Only 16 of the listed crystals were compared, so the rest are unchecked, as are films of Sb, Bi and compounds.", "properties": {"work of adhesion": {"bar": "missed, with an error in a change of 0.73 J/m² where at most 0.45 was allowed, and 73% of signs right where 80% were needed", "least_change_taken_as_resolved": "0.8 J/m²"}}, "failed": {"a work of adhesion's change between two substrates": "an error in a change of 0.68 J/m², against a bar of 0.45 and 0.60 for predicting no change"}}, "work_of_adhesion_J_per_m2": 0.56, "work_to_part_J_per_m2": 0.56, "work_to_part_before_sides_relax_J_per_m2": 0.71, "work_to_part_by_PET_MAD_J_per_m2": 0.29, "given_back_as_sides_relax_J_per_m2": {"film": 0.11, "ceramic": 0.04}, "contact_angle_degrees": 143, "metal_surface_energy_J_per_m2": 2.86, "ceramic_surface_energy_mean_of_both_faces_J_per_m2": 0.32, "first_layer_above_highest_ceramic_atom_angstrom": 2.64, "first_layer_to_nearest_ceramic_atom": {"Ta–Br": {"least_angstrom": 2.81, "mean_angstrom": 3.66, "film_atoms": 12, "film_atoms_near_the_least": 4, "near_means_within_angstrom": 0.35}, "Ta–K": {"least_angstrom": 3.41, "mean_angstrom": 3.97, "film_atoms": 12, "film_atoms_near_the_least": 4, "near_means_within_angstrom": 0.35}}, "in_the_top_angstrom_of_a_cell_of_the_bare_face": "1 Br and 1 K", "area_angstrom2": 90.6, "film_principal_strains": [-0.0082, -0.0082], "angle_as_laid_between_film_shortest_in_plane_bond_and_face_shortest_repeat_degrees": 35.3, "k_mesh": [3, 2, 1], "electron_barrier_with_HSE06_edges_eV": 1.71, "ceramic_HSE06_gap_on_its_mesh_eV": 5.69, "barrier_range_over_the_middle_atoms_eV": 0.73, "barrier_definition": "The bulk's HSE06 conduction edge, lined up on the electrostatic potential at the slab's middle atoms, less the slab's r²SCAN+rVV10 Fermi level. The range is the span of those atoms' line-ups. That span is between single sites of a thin, relaxed slab, and isn't the mean's error. In 173 test designs the innermost atoms alone moved the mean by at most about 0.25 eV.", "bulk_HSE06_and_r2SCAN_edges_seconds_on_16_CPUs": 6, "crystals": ["KBr is indexed in Fm-3m, with a = 6.537 Å, as DFT relaxed it. It started from the Crystallography Open Database's entry 9008650, which PET-MAD relaxed first."], "structure_relaxed_by_PET_MAD": {"cell_angstrom": [[4.622, 6.537, 0.0], [-9.244, 6.537, 0.0], [0.0, 0.0, 28.112]], "elements": ["Br", "Br", "Br", "K", "K", "K", "Br", "Br", "Br", "K", "K", "K", "Br", "Br", "Br", "K", "K", "K", "Br", "Br", "Br", "K", "K", "K", "Ta", "Ta", "Ta", "Ta", "Ta", "Ta", "Ta", "Ta", "Ta", "Ta", "Ta", "Ta", "Ta", "Ta", "Ta", "Ta", "Ta", "Ta", "Ta", "Ta", "Ta", "Ta", "Ta", "Ta", "Ta", "Ta", "Ta", "Ta", "Ta", "Ta", "Ta", "Ta", "Ta", "Ta", "Ta", "Ta", "Ta", "Ta", "Ta", "Ta", "Ta", "Ta", "Ta", "Ta", "Ta", "Ta", "Ta", "Ta"], "positions_angstrom": [[-4.618, 9.803, 5.5], [0.005, 3.266, 5.5], [-4.618, 3.266, 5.5], [-4.625, 6.532, 5.529], [-4.625, 13.068, 5.529], [-0.003, 6.532, 5.529], [-2.311, 6.537, 7.754], [-6.933, 6.537, 7.754], [2.311, 6.537, 7.754], [-2.311, 9.805, 7.754], [2.311, 3.268, 7.754], [-2.311, 3.268, 7.754], [-4.638, 9.792, 10.141], [-0.019, 3.247, 10.135], [-4.65, 3.269, 10.116], [-4.65, 6.537, 10.104], [0.027, -0.024, 10.115], [0.006, 6.523, 10.169], [-2.469, 6.558, 12.508], [-6.946, 6.491, 12.923], [2.458, 6.461, 12.516], [-2.303, 9.737, 12.387], [-6.977, 9.795, 12.397], [-2.365, 3.267, 12.36], [-0.311, 14.881, 15.682], [-1.172, 12.199, 15.454], [2.673, 15.994, 15.741], [-2.689, 16.547, 15.744], [-3.457, 13.802, 15.46], [0.296, 17.651, 15.68], [-5.006, 18.173, 15.647], [-5.754, 15.414, 15.689], [-1.986, 19.295, 15.271], [1.973, 13.247, 15.263], [-8.131, 17.127, 15.691], [-4.255, 20.897, 15.651], [1.14, 15.46, 17.908], [0.384, 12.732, 17.832], [-0.388, 10.007, 17.914], [-1.156, 17.084, 17.91], [-1.95, 14.353, 17.855], [-2.687, 11.654, 17.855], [-3.464, 18.734, 17.867], [-4.251, 15.998, 17.913], [-5.023, 13.273, 17.833], [-5.799, 20.344, 17.866], [-6.548, 17.63, 17.88], [-7.335, 14.912, 17.881], [-0.397, 14.913, 20.282], [-1.167, 12.19, 20.282], [2.684, 16.003, 20.282], [-2.708, 16.547, 20.282], [-3.478, 13.824, 20.282], [0.373, 17.637, 20.282], [-5.019, 18.181, 20.282], [-5.789, 15.458, 20.282], [-1.938, 19.271, 20.282], [1.914, 13.279, 20.282], [-8.1, 17.092, 20.282], [-4.249, 20.905, 20.282], [1.144, 15.458, 22.612], [0.373, 12.734, 22.612], [-0.397, 10.011, 22.612], [-1.167, 17.092, 22.612], [-1.938, 14.368, 22.612], [-2.708, 11.645, 22.612], [-3.478, 18.726, 22.612], [-4.249, 16.003, 22.612], [-5.019, 13.279, 22.612], [-5.789, 20.36, 22.612], [-6.56, 17.637, 22.612], [-7.33, 14.913, 22.612]]}, "structure_relaxed_by_DFT": {"cell_angstrom": [[4.622, 6.537, 0.0], [-9.244, 6.537, 0.0], [0.0, 0.0, 28.112]], "elements": ["Br", "Br", "Br", "K", "K", "K", "Br", "Br", "Br", "K", "K", "K", "Br", "Br", "Br", "K", "K", "K", "Br", "Br", "Br", "K", "K", "K", "Ta", "Ta", "Ta", "Ta", "Ta", "Ta", "Ta", "Ta", "Ta", "Ta", "Ta", "Ta", "Ta", "Ta", "Ta", "Ta", "Ta", "Ta", "Ta", "Ta", "Ta", "Ta", "Ta", "Ta", "Ta", "Ta", "Ta", "Ta", "Ta", "Ta", "Ta", "Ta", "Ta", "Ta", "Ta", "Ta", "Ta", "Ta", "Ta", "Ta", "Ta", "Ta", "Ta", "Ta", "Ta", "Ta", "Ta", "Ta"], "positions_angstrom": [[-4.618, 9.803, 5.5], [0.005, 3.266, 5.5], [-4.618, 3.266, 5.5], [-4.625, 6.532, 5.529], [-4.625, 13.068, 5.529], [-0.003, 6.532, 5.529], [-2.311, 6.537, 7.754], [-6.933, 6.537, 7.754], [2.311, 6.537, 7.754], [-2.311, 9.805, 7.754], [2.311, 3.268, 7.754], [-2.311, 3.268, 7.754], [-4.628, 9.792, 10.11], [-0.008, 3.245, 10.111], [-4.647, 3.264, 10.083], [-4.646, 6.528, 10.155], [0.018, -0.016, 10.167], [0.001, 6.52, 10.197], [-2.421, 6.527, 12.554], [-6.913, 6.507, 12.938], [2.403, 6.504, 12.565], [-2.31, 9.76, 12.344], [-6.952, 9.801, 12.349], [-2.371, 3.271, 12.333], [-0.376, 14.924, 15.632], [-1.139, 12.181, 15.498], [2.706, 15.974, 15.729], [-2.725, 16.581, 15.729], [-3.484, 13.82, 15.506], [0.358, 17.627, 15.634], [-5.015, 18.183, 15.618], [-5.755, 15.444, 15.659], [-1.927, 19.309, 15.349], [1.915, 13.247, 15.339], [-8.116, 17.11, 15.666], [-4.248, 20.909, 15.616], [1.131, 15.459, 17.897], [0.378, 12.725, 17.844], [-0.381, 10.009, 17.916], [-1.148, 17.093, 17.898], [-1.943, 14.374, 17.86], [-2.692, 11.642, 17.861], [-3.468, 18.72, 17.866], [-4.258, 16.004, 17.915], [-5.017, 13.288, 17.847], [-5.792, 20.368, 17.865], [-6.542, 17.642, 17.885], [-7.337, 14.91, 17.882], [-0.394, 14.915, 20.212], [-1.165, 12.191, 20.212], [2.687, 16.004, 20.212], [-2.706, 16.549, 20.212], [-3.476, 13.825, 20.212], [0.376, 17.638, 20.212], [-5.016, 18.183, 20.212], [-5.787, 15.459, 20.212], [-1.935, 19.272, 20.212], [1.917, 13.28, 20.212], [-8.098, 17.094, 20.212], [-4.246, 20.906, 20.212], [1.146, 15.459, 22.542], [0.376, 12.736, 22.542], [-0.394, 10.012, 22.542], [-1.165, 17.093, 22.542], [-1.935, 14.37, 22.542], [-2.706, 11.646, 22.542], [-3.476, 18.728, 22.542], [-4.246, 16.004, 22.542], [-5.017, 13.28, 22.542], [-5.787, 20.362, 22.542], [-6.557, 17.638, 22.542], [-7.328, 14.915, 22.542]]}, "notes_on_the_results": {"warnings": ["The ceramic's top, from which the height is taken, is at its highest Br, and 0.45 Å above the bare face's. Of the atoms in its outer 1 Å, 3 of 3 Br have risen by 0.13 to 0.45 Å. The rest have kept their heights within 0.1 Å."]}, "run_times": ["search of a film's placings with PET-MAD (72 atoms): 60 s on 16 vCPUs (AMD EPYC).", "r²SCAN+rVV10 relaxation of a slab, 5 runs (24 to 72 atoms): 40 to 160 s each on 16 vCPUs (AMD EPYC, Intel Xeon).", "r²SCAN+rVV10 levels of a slab (72 atoms): 29 s on 16 vCPUs (AMD EPYC)."]}